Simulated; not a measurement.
{"formula": "Sr2MnMoO6", "space_group": "I4/m", "property": "electric field gradients and quadrupole couplings", "method": {"name": "r²SCAN+U (U = 1.7 eV on Mn and 2.7 eV on Mo)", "program": "dft", "known_error": "In our tests on 74 crystals, none a known magnet or with a U, 83 quadrupole couplings lay typically 10% from the measured ones, but small ones can be far off, and in four salts with nearly degenerate d orbitals Fe's Mössbauer splittings were mostly 1.6 to 3 times too large."}, "notes": ["The gradients are for atoms at rest. Vzz is the tensor's principal value of largest size. A coupling is the size of eQVzz/h, for the isotope's tabulated quadrupole moment Q (Stone, IAEA, INDC(NDS)-0833, 2021). A site's number counts its element's sites in the structure's order.", "The gradients are those of the magnetic state, whose order, uneven filling of the orbitals or slight distortion can give a site a gradient or an asymmetry that the structure's symmetry forbids. Where it makes a site's atoms differ, the largest is given. An NQR line leaves out the hyperfine field of that order, which would split it.", "The remaining notes are on the crystal's structure and ground state.", "The gap in r²SCAN+U may be too narrow, but a U on Mo or W can also open a gap in a crystal that is really a metal.", "r²SCAN+U can choose the wrong magnetic order, or give one to a crystal that really has none."], "caution": "Some of these results are doubtful; see the notes after them.", "values": {"sites": {"Sr": {"Vzz_1e21_V_per_m2": -5.89, "asymmetry": 0.01, "isotope": "87Sr", "quadrupole_coupling_size_MHz": 43.5, "highest_NQR_line_MHz": 7.25}, "Mn": {"Vzz_1e21_V_per_m2": -1.67, "asymmetry": 0.95, "Vzz_axis": "along c", "isotope": "55Mn", "quadrupole_coupling_size_MHz": 13.4, "highest_NQR_line_MHz": 3.56}, "Mo": {"Vzz_1e21_V_per_m2": -0.92, "asymmetry": 0.49, "isotope": "95Mo", "quadrupole_coupling_size_MHz": 0.487, "highest_NQR_line_MHz": 0.14}, "O1": {"Vzz_1e21_V_per_m2": -0.049, "asymmetry": 0.93, "isotope": "17O", "quadrupole_coupling_size_MHz": 0.03, "highest_NQR_line_MHz": 0.008}, "O2": {"Vzz_1e21_V_per_m2": 6.46, "asymmetry": 0.51, "isotope": "17O", "quadrupole_coupling_size_MHz": 4.0, "highest_NQR_line_MHz": 1.15}}}, "structure": {"cell": {"a": 5.489, "c": 8.206}, "sites": [["Sr", "4d", 0, 0.5, 0.25], ["Mn", "2a", 0, 0, 0], ["Mo", "2b", 0, 0, 0.5], ["O", "4e", 0, 0, 0.2695], ["O", "8h", 0.2008, 0.2904, 0]], "relaxed_in": "r²SCAN+U (U = 1.7 eV on Mn and 2.7 eV on Mo)", "starting_structure": "a calculated one from the Materials Project"}, "ground_state": {"method": "r²SCAN+U", "program": "dft", "energy_above_hull_meV_per_atom": 21, "magnetic_order": "antiferromagnetic"}, "notes_on_the_results": {"notes": ["By Löwdin's projections, Mn's d orbitals hold 5.04 electrons, and dxy + dx²−y² − (dxz + dyz)/2 − dz² is −0.36, with z along the axis of Vzz. These counts move charge from anions to cations, so they compare only between sites with like neighbours, and to about 0.03 electron. A positive imbalance makes Vzz more positive, but uneven p orbitals, which aren't counted, often outweigh it.", "Where the asymmetry is near 1, Vzz's sign and axis say little.", "The remaining notes are on the crystal's structure and ground state.", "Started from a learned potential's guess instead, DFT relaxes the crystal into another form, with space group I4/m and 12.82 Å³ per atom, which is 17 meV per atom lower.", "The crystal lies 21 meV per atom above another structure of this formula, a measured one (COD 1532956) in space group P2_1/c.", "The electrons with a U may settle in several states, and this is the lowest that a search found in this cell."]}, "run_times": {"this_property": ["r²SCAN+U single point with electric field gradients (20 atoms, 150 k-points, spin-polarised): 42 s on 16 vCPUs (AMD EPYC).", "r²SCAN+U single point (20 atoms, 150 k-points, spin-polarised): 64 s on 16 vCPUs (AMD EPYC).", "Together these used 28 vCPU-minutes."]}}